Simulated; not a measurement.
{"formula": "SrCrF6", "space_group": "R-3", "property": "electric field gradients and quadrupole couplings", "method": {"name": "r²SCAN+U (U = 1 eV on Cr)", "program": "dft", "known_error": "These runs use the DFT code's usual PAW data, as the ground state did."}, "notes": ["The gradients are for atoms at rest. Vzz is the tensor's principal value of largest size. A coupling is the size of eQVzz/h, for the isotope's tabulated quadrupole moment Q (Stone, IAEA, INDC(NDS)-0833, 2021).", "The gradients are those of the magnetic state, whose order, uneven filling of the orbitals or slight distortion can give a site a gradient or an asymmetry that the structure's symmetry forbids. Where it makes a site's atoms differ, the largest is given. An NQR line leaves out the hyperfine field of that order, which would split it.", "The remaining notes are on the crystal's structure and ground state.", "In our tests on five chlorides and bromides, the gap in r²SCAN with a U was up to 1.5 eV too narrow. We have tested no fluoride, whose gap may be several eV too narrow.", "r²SCAN+U can choose the wrong magnetic order, or give one to a crystal that really has none."], "caution": "The crystal's structure or ground state is in some doubt; see the notes after the results.", "values": {"sites": {"Sr": {"Vzz_1e21_V_per_m2": -0.01, "asymmetry": 0.0, "isotope": "87Sr", "quadrupole_coupling_size_MHz": 0.075, "highest_NQR_line_MHz": 0.013}, "Cr": {"Vzz_1e21_V_per_m2": 10.8, "asymmetry": 0.0, "Vzz_axis": "along c", "isotope": "53Cr", "quadrupole_coupling_size_MHz": 39.3, "highest_NQR_line_MHz": 19.7}, "F": {"Vzz_1e21_V_per_m2": 9.7, "asymmetry": 0.28}}}, "structure": {"cell": {"a": 5.292, "c": 14.748}, "sites": [["Sr", "3a", 0, 0, 0], ["Cr", "3b", 0, 0, 0.5], ["F", "18f", 0.0227, 0.291, 0.4278]], "relaxed_in": "r²SCAN+U (U = 1 eV on Cr)", "starting_structure": "a calculated one from the Open Quantum Materials Database"}, "ground_state": {"method": "r²SCAN+U", "program": "dft", "energy_above_hull_meV_per_atom": 31, "magnetic_order": "ferromagnetic", "kind_of_order_is_decided_in_this_method": false}, "notes_on_the_results": {"notes": ["By Löwdin's projections in the DFT code, Cr's d orbitals hold 3.92 electrons, and dxy + dx²−y² − (dxz + dyz)/2 − dz² is +0.46, with z along the axis of Vzz. These counts move charge from anions to cations, so they compare only between sites with like neighbours, and to about 0.03 electron. A positive imbalance makes Vzz more positive, but uneven p orbitals, which aren't counted, often outweigh it.", "The remaining notes are on the crystal's structure and ground state.", "The crystal's relaxation began in space group P-1 with 8 atoms in the primitive cell, and ended within 0.03 Å of the higher symmetry of space group R-3.", "The crystal lies 31 meV per atom above another structure of this formula, one from the Materials Project in space group C2/m.", "The magnetic order is undecided, since the lowest states are too close to rank with confidence.", "The gap depends on the order: in r²SCAN+U and on the same k-points, another state, with opposed spins and no net moment, has a gap that is 0.09 eV wider.", "The electrons with a U may settle in several states, and this is the lowest that a search found in this cell."]}, "run_times": {"this_property": ["r²SCAN+U single point with electric field gradients (8 atoms, 392 k-points, spin-polarised): 1.9 min on 4 vCPUs (Intel Xeon).", "r²SCAN+U single point (8 atoms, 392 k-points, spin-polarised): 24 s on 16 vCPUs (AMD EPYC).", "Together these used 14 vCPU-minutes."]}}